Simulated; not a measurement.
{"formula": "LaMgSi", "space_group": "P4/nmm", "property": "plasma frequency and Fermi velocity", "method": {"name": "r²SCAN", "program": "The DFT code and BoltzTraP2 26.3.1", "known_error": "In our tests on 28 metals, its plasma frequencies missed the measured ones by 13% in the median and were mostly too high, most of all in the magnets Fe and FeSn, at 1.7 and 2.6 times the measured."}, "notes": ["BoltzTraP2 interpolated the bands from 354 irreducible k-points. The sums over the Fermi surface are at 300 K, without spin–orbit coupling. The plasma frequency is Drude's, unscreened. All electrons are taken to have one mean free path λ, which isn't calculated. Correlations that make electrons heavier are left out.", "These are the figures of the magnetic order that is given, and can change much with that order.", "The remaining notes are on the crystal's structure and ground state.", "r²SCAN can give a metal moments that are too large, or that the real one lacks, and can choose the wrong order."], "values": {"plasma_frequency_eV": 2.08, "rms_fermi_velocity_1e5_m_per_s": 3.79, "resistivity_times_mean_free_path_1e-16_ohm_m2": 46.1, "lowest_plasma_frequency_eV": 1.75, "highest_plasma_frequency_eV": 2.22, "resistivity_times_mean_free_path_along_best_axis_1e-16_ohm_m2": 40.2, "resistivity_times_mean_free_path_along_worst_axis_1e-16_ohm_m2": 64.9, "spin_polarisation_of_current_percent": 30}, "structure": {"origin_choice": 2, "cell": {"a": 4.348, "c": 7.738}, "sites": [["La", "2c", 0.25, 0.25, 0.3524], ["Mg", "2a", 0.75, 0.25, 0], ["Si", "2c", 0.25, 0.25, 0.7759]], "relaxed_in": "r²SCAN", "starting_structure": "a calculated one from the Alexandria database"}, "ground_state": {"method": "r²SCAN", "program": "dft", "energy_above_hull_meV_per_atom": 26, "magnetic_order": "ferromagnetic"}, "notes_on_the_results": {"notes": ["The plasma frequency is 2.22 eV in the ab plane and 1.75 along c, with a root mean square of 2.08.", "The resistivity times λ is 40.2 × 10⁻¹⁶ Ω m² in the ab plane and 64.9 along c, with a harmonic mean of 46.1.", "The mean plasma frequency is 1.67 eV for the majority spin and 1.23 eV for the minority spin, which add in squares. In these sums the two spins have 0.14 and 0.14 states per eV and atom, with root-mean-square velocities of 4.27 and 3.22 × 10⁵ m/s. With one relaxation time, the current's spin polarisation is 30%, in favour of the majority spin."]}, "run_times": {"this_property": ["r²SCAN single point with band energies (6 atoms, 576 k-points, bands at 60 k-points, spin-polarised): 42 s on 4 vCPUs (Intel Xeon).", "r²SCAN single point with band energies, 4 runs (6 atoms, 576 k-points, spin-polarised): from 12 s (bands at 147 k-points) to 47 s (bands at 354 k-points) on 16 vCPUs, summing to 84 s.", "BoltzTraP2, band interpolation and Boltzmann transport, 3 runs (6 atoms): from 3 s (8 bands, 60 irreducible k-points) to 5 s (10 bands, 354 irreducible k-points) on 4 vCPUs (AMD EPYC), summing to 12 s.", "Together these used 26 vCPU-minutes."]}}